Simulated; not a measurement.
{"formula": "Au5Bi2Sb2", "space_group": "C2/m", "property": "electric field gradients and quadrupole couplings", "method": {"name": "r²SCAN+rVV10", "program": "dft", "known_error": "These runs use's own PAW data, which differ from the ground state's."}, "notes": ["Spin–orbit coupling is left out, which can move the gradients at and beside Au, Bi and Sb. In our tests it moved some heavy elements' by next to nothing, and Bi's in Bi₂Se₃ by over half."], "caution": "Some of these results are doubtful; see the notes after them.", "values": {"sites": {"Au1": {"Vzz_1e21_V_per_m2": -8.53, "asymmetry": 0.94, "isotope": "197Au", "quadrupole_coupling_size_MHz": 113, "highest_NQR_line_MHz": 64.2}, "Au2": {"Vzz_1e21_V_per_m2": -4.65, "asymmetry": 0.61, "isotope": "197Au", "quadrupole_coupling_size_MHz": 61.5, "highest_NQR_line_MHz": 32.6}, "Au3": {"Vzz_1e21_V_per_m2": 15.1, "asymmetry": 0.75, "isotope": "197Au", "quadrupole_coupling_size_MHz": 199, "highest_NQR_line_MHz": 109}, "Bi": {"Vzz_1e21_V_per_m2": 7.12, "asymmetry": 0.51, "Vzz_axis": "along b", "isotope": "209Bi", "quadrupole_coupling_size_MHz": 72.7, "highest_NQR_line_MHz": 11.8}, "Sb": {"Vzz_1e21_V_per_m2": -12.6, "asymmetry": 0.24, "isotope": "121Sb", "quadrupole_coupling_size_MHz": 165, "highest_NQR_line_MHz": 49.1}}}, "structure": {"cell": {"a": 13.434, "b": 4.267, "c": 8.025, "beta": 108.07}, "sites": [["Au", "2a", 0, 0, 0], ["Au", "4i", 0.1725, 0, 0.7303], ["Au", "4i", 0.3215, 0, 0.5287], ["Bi", "4i", 0.3549, 0, 1.0251], ["Sb", "4i", 0.0556, 0, 0.3571]], "relaxed_in": "r²SCAN+rVV10", "starting_structure": "a calculated one from the Alexandria database"}, "ground_state": {"method": "r²SCAN+rVV10", "program": "dft", "energy_above_hull_meV_per_atom": 89, "magnetic_order": "none"}, "notes_on_the_results": {"notes": ["The gradients are for atoms at rest. Vzz is the tensor's principal value of largest size. A coupling is the size of eQVzz/h, for the isotope's tabulated quadrupole moment Q (Stone, IAEA, INDC(NDS)-0833, 2021, and for Bi arXiv:2503.19488). A site's number counts its element's sites in the structure's order.", "At Bi, a coarser mesh of k-points changes the gradient by 5%.", "By Löwdin's projections in the DFT code, Bi's p orbital along the axis of Vzz holds 1.06 electrons, and the two across it 1.08 each on average. These counts move charge from anions to cations, so they compare only between sites with like neighbours, and to about 0.03 electron. In our tests an imbalance of under 0.2 electron followed the gradient poorly.", "The gradient at Au1, Au2 and Au3 is less sure than the known error says. Those of linear gold(I) were 11 to 38% too small, and those of square-planar gold(III) up to 1.9 mm/s off, most of all where the measured one is near zero.", "At Au1, Au2, Au3 and Sb, a coarser mesh of k-points may change the gradient by up to a quarter, or by 0.04 × 10²¹ V/m² where it is small.", "Where the asymmetry is near 1, Vzz's sign and axis say little.", "The remaining notes are on the crystal's structure and ground state.", "The crystal's relaxation moved far from the starting structure."]}, "run_times": {"this_property": ["r²SCAN+rVV10 single point with electric field gradients (9 atoms, 1,920 k-points): 86 s on 16 vCPUs (Intel Xeon).", "r²SCAN+rVV10 single point with electric field gradients on a coarser k-mesh as a check (9 atoms, 972 k-points): 68 s on 16 vCPUs (Intel Xeon).", "r²SCAN+rVV10 single point (9 atoms, 450 k-points): 21 s on 16 vCPUs (AMD EPYC).", "Together these used 47 vCPU-minutes."]}}